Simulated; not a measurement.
{"formula": "TaMoS4", "space_group": "Cm", "property": "relaxed structure and formation energy", "method": {"name": "r²SCAN+rVV10", "program": "dft", "known_error": "On layered crystals in our tests, it missed measured formation enthalpies by 0.08 eV per atom and volumes by 1.9% on average. Its competing phases and elements may have used any of our builds. Put on one zero, their energies agreed within 0.13 meV per atom in nine of ten, but about one magnetic run in fifty ended in another state."}, "notes": ["A learned potential took the relaxation's first steps, and DFT finished it. No distortion of lower symmetry was looked for, except any that an order of spins or orbitals brings, so the crystal may be unstable against one.", "The values with spin–orbit coupling rest on a further run, with no atom moved and the spins started along c. All the others leave it out.", "The hull is built from a list of measured and predicted phases of these elements, in the same method. Most of those were relaxed by a learned potential and then loosely by DFT, which in a few left the potential's cell as it was.", "In our tests the cohesive energies of 22 transition metals missed by 0.4 eV per atom on average, and a compound carries its elements' errors in proportion.", "A label such as S1 counts that element's sites, in the structure's order.", "The formation energy is relative to bcc Ta, bcc Mo and orthorhombic S₈.", "Its gap is called direct or indirect in the zone of the magnetic cell, which is twice as large as the crystal's primitive cell and folds its bands.", "With spin–orbit coupling a gap in r²SCAN+rVV10 is usually too narrow, so it needn't be nearer the real one than the gap without.", "r²SCAN+rVV10 can choose the wrong magnetic order, or give one to a crystal that really has none."], "caution": "Some of these results are doubtful; see the notes after them.", "structure": {"cell": {"a": 12.321, "b": 3.263, "c": 5.657, "beta": 98.88}, "sites": [["Ta", "2a", 0, 0, 0], ["Mo", "2a", 0.5001, 0, 0.4912], ["S", "2a", 0.1255, 0, 0.7007], ["S", "2a", 0.372, 0, 0.121], ["S", "2a", 0.6284, 0, 0.2073], ["S", "2a", 0.875, 0, 0.6165]], "relaxed_in": "r²SCAN+rVV10", "before_relaxation": {"source": "a calculated one from the Alexandria database", "space_group": "Cm", "cell": {"a": 13.389, "b": 3.281, "c": 5.685, "beta": 98.25}, "sites": [["Ta", "2a", 0, 0, 0], ["Mo", "2a", 0.5, 0, 0.4979], ["S", "2a", 0.1165, 0, 0.7003], ["S", "2a", 0.3824, 0, 0.1288], ["S", "2a", 0.6177, 0, 0.2083], ["S", "2a", 0.8836, 0, 0.6216]]}}, "values": {"formation_energy_eV_per_atom": -1.093, "energy_above_hull_meV_per_atom": 9, "cohesive_energy_eV_per_atom": 5.53, "band_gap_eV": 0.13, "gap_is_direct": false, "least_direct_gap_eV": 0.31, "density_g_per_cm3": 5.99, "volume_Å3_per_atom": 18.72, "magnetic_order": "antiferromagnetic", "kind_of_order_is_decided_in_this_method": true, "net_moment_μB_per_formula_unit": 0.0, "formation_energy_with_spin_orbit_eV_per_atom": -1.089, "band_gap_with_spin_orbit_eV": 0.0, "dimensions_of_bonding": 2, "is_polar": true, "nearest_neighbours_Å": {"Mo–S": 2.42, "Ta–S": 2.44}, "neighbours": {"Ta": "6 S (4 at 2.44 and 2 at 2.46 Å), 4 Mo (2 at 3.22 and 2 at 3.31 Å) and 2 Ta at 3.26 Å [TaS₆ trigonal prism]", "Mo": "6 S (4 at 2.42 and 2 at 2.43 Å), 4 Ta (2 at 3.22 and 2 at 3.31 Å) and 2 Mo at 3.26 Å [MoS₆ trigonal prism]", "S1": "2 Mo at 2.43 Å and 1 Ta at 2.46 Å", "S2": "1 Mo at 2.42 Å and 2 Ta at 2.44 Å", "S3": "1 Mo at 2.42 Å and 2 Ta at 2.44 Å", "S4": "2 Mo at 2.42 Å and 1 Ta at 2.46 Å"}, "lowest_mixture_of_other_formulas": [{"formula": "Ta4MoS10", "space_group": "Cm", "share_of_atoms": 0.625, "formation_energy_eV_per_atom": -1.167, "structure_is_from": "the Materials Project"}, {"formula": "MoS2", "space_group": "P6_3/mmc", "share_of_atoms": 0.375, "formation_energy_eV_per_atom": -0.991, "structure_is_from": "the Materials Project"}], "energy_above_that_mixture_meV_per_atom": 9}, "notes_on_the_results": {"notes": ["Through its 6 S, Ta shares edges with 2 Ta and 4 Mo. Through its 6 S, Mo shares edges with 4 Ta and 2 Mo.", "The strongest bonds, judged by their lengths, form layers, and the shortest contact between those is S–S at 3.52 Å.", "Another structure of this formula, one from the Materials Project in space group Pm, is level with the crystal, and has nearly the same volume.", "With spin–orbit coupling any gap is at most 0.04 eV.", "In r²SCAN+rVV10, a gap as narrow as this crystal's is often half the real one, or less."]}, "run_times": {"relaxation_and_ground_state": ["The learned potential PET-MAD, first guess at the structure, which DFT may not use (6 atoms): 13 s on 4 vCPUs (AMD EPYC).", "r²SCAN+rVV10 single point, 7 runs (6 atoms): from 10 s (288 k-points, light settings) to 18 s (288 k-points, spin-polarised, light settings) on 4 vCPUs (AMD EPYC), summing to 99 s.", "r²SCAN+rVV10 single point, 11 runs (spin-polarised, light settings): from 8 s (6 atoms, 270 k-points) to 21 s (12 atoms, 192 k-points) on 16 vCPUs (AMD EPYC), summing to 2.7 min.", "r²SCAN+rVV10 relaxation, 6 runs: from 8 s (6 atoms, 360 k-points, 2 steps) to 60 s (12 atoms, 480 k-points, spin-polarised, 2 steps) on 16 vCPUs (AMD EPYC), summing to 2.8 min.", "r²SCAN+rVV10 single point with band energies, 4 runs (12 atoms, spin-polarised): from 14 s (4×4×4 k-mesh, bands at 14 k-points) to 77 s (480 k-points, bands at 261 k-points) on 16 vCPUs (AMD EPYC), summing to 3.5 min.", "r²SCAN+rVV10+SOC single point with band energies (12 atoms, 4×4×4 k-mesh, bands at 14 k-points): 30 s on 16 vCPUs (AMD EPYC).", "Together these used 2.6 vCPU-hours."]}}